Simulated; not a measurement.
{"formula": "MgHgSi2P4", "space_group": "I-4", "property": "electronic permittivity and Born charges", "method": {"name": "HSE06 perturbation theory, with the ions held, on the structure from r²SCAN", "program": "dft", "known_error": "In our tests of HSE06 on 19 crystals without moments, the electronic permittivity was typically 2% from the measured one, and at worst 35% too low."}, "notes": ["Those differ slightly, which adds to the error of any difference between the runs, and can by itself fail a check.", "The indices and the reflectance, at normal incidence, hold well below the gap and above the vibrations, and the polarisability is by Clausius and Mossotti's relation. A single permittivity is a mean over directions, and the single index and the reflectance follow from the mean electronic permittivity. The principal indices are listed lowest first, and the birefringence is their spread.", "Tensors have x along a and y in the plane of a and b, and a Born tensor is that of the atom at its site's listed position, with a row for each direction of the field. An element's sites are numbered in the structure's order.", "The structure's stability wasn't tested in HSE06.", "The values leave out spin–orbit coupling.", "The remaining notes are on the crystal's structure and ground state.", "The gap in r²SCAN is typically 20 to 30% too narrow, by our tests."], "values": {"electronic_permittivity": 9.12, "refractive_index": 3.02, "principal_refractive_indices": [2.975, 3.042, 3.042], "birefringence": 0.067, "reflectance_below_the_gap": 0.252, "electronic_polarisability_Å3_per_formula_unit": 29.3, "electronic_permittivity_tensor": [[9.25, 0, 0], [0, 9.25, 0], [0, 0, 8.85]], "born_charges_e": [{"site": "Mg", "mean": 2.01, "tensor": [[2.1, 0.02, 0], [-0.02, 2.1, 0], [0, 0, 1.82]]}, {"site": "Hg", "mean": 2.13, "tensor": [[2.36, 0, 0], [0, 2.36, 0], [0, 0, 1.67]]}, {"site": "Si1", "mean": 2.34, "tensor": [[2.05, 0.13, 0], [-0.13, 2.05, 0], [0, 0, 2.93]]}, {"site": "Si2", "mean": 2.25, "tensor": [[2.41, 0.39, 0], [-0.39, 2.41, 0], [0, 0, 1.91]]}, {"site": "P", "mean": -2.18, "tensor": [[-2.16, -0.03, 0.11], [0.24, -2.3, -0.29], [-0.05, -0.15, -2.08]]}]}, "structure": {"cell": {"a": 5.674, "c": 10.428}, "sites": [["Mg", "2a", 0, 0, 0], ["Hg", "2c", 0, 0.5, 0.25], ["Si", "2b", 0, 0, 0.5], ["Si", "2d", 0, 0.5, 0.75], ["P", "8g", 0.2064, 0.2533, 0.6231]], "relaxed_in": "r²SCAN", "starting_structure": "a calculated one from the Open Quantum Materials Database"}, "ground_state": {"method": "r²SCAN", "program": "dft", "energy_above_hull_meV_per_atom": 0, "magnetic_order": "none"}, "run_times": {"this_property": ["HSE06 single point (8 atoms, 3×3×3 k-mesh): 9 s on 16 vCPUs (Intel Xeon).", "HSE06 DFPT permittivity and Born charges with their ground state (8 atoms, 3×3×3 k-mesh): 2.5 min on 16 vCPUs (AMD EPYC).", "HSE06 DFPT permittivity and Born charges with their ground state (8 atoms, 5×5×5 k-mesh, 6×6×6 k-mesh for the field's response in a reduced basis, 3×3×3 k-mesh for the exact exchange in that response): 7.8 min on 32 vCPUs (Intel Xeon).", "r²SCAN DFPT permittivity and Born charges with their ground state (8 atoms, 3×3×3 k-mesh): 24 s on 4 vCPUs (AMD EPYC).", "r²SCAN DFPT permittivity and Born charges with their ground state (8 atoms, 5×5×5 k-mesh, 5×5×5 k-mesh for the density and further k-points of its own for the field's response): 14 s on 16 vCPUs (AMD EPYC).", "Together these used 4.9 vCPU-hours."]}}